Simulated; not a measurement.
{"formula": "Mg3IrPd2", "space_group": "Cmmm", "property": "electric field gradients and quadrupole couplings", "method": {"name": "r²SCAN", "program": "our DFT code", "known_error": "These runs use's own PAW data, which differ from the ground state's."}, "notes": ["The gradients are for atoms at rest. Vzz is the tensor's principal value of largest size. A coupling is the size of eQVzz/h, for the isotope's tabulated quadrupole moment Q (Stone, IAEA, INDC(NDS)-0833, 2021). A site's number counts its element's sites in the structure's order.", "Spin–orbit coupling is left out, which can move the gradients at and beside Ir. In our tests it moved some heavy elements' by next to nothing, and Bi's in Bi₂Se₃ by over half."], "caution": "Some of these results are doubtful; see the notes after them.", "structure": {"cell": {"a": 4.428, "b": 13.285, "c": 6.229}, "sites": [["Mg", "4k", 0, 0, 0.2435], ["Mg", "8n", 0, 0.3316, 0.2432], ["Ir", "4i", 0, 0.1659, 0], ["Pd", "2b", 0.5, 0, 0], ["Pd", "2c", 0.5, 0, 0.5], ["Pd", "4j", 0, 0.1649, 0.5]], "relaxed_in": "r²SCAN", "starting_structure": "a calculated one from the Alexandria database"}, "values": {"sites": {"Mg1": {"Vzz_1e21_V_per_m2": -0.61, "asymmetry": 0.86, "isotope": "25Mg", "quadrupole_coupling_size_MHz": 2.94, "highest_NQR_line_MHz": 0.796}, "Mg2": {"Vzz_1e21_V_per_m2": 0.45, "asymmetry": 0.73, "isotope": "25Mg", "quadrupole_coupling_size_MHz": 2.19, "highest_NQR_line_MHz": 0.606}, "Ir": {"Vzz_1e21_V_per_m2": 2.83, "asymmetry": 0.13, "Vzz_axis": "along c", "isotope": "191Ir", "quadrupole_coupling_size_MHz": 55.9, "highest_NQR_line_MHz": 28.0}, "Pd1": {"Vzz_1e21_V_per_m2": 3.57, "asymmetry": 0.17, "isotope": "105Pd", "quadrupole_coupling_size_MHz": 56.9, "highest_NQR_line_MHz": 17.0}, "Pd2": {"Vzz_1e21_V_per_m2": null}, "Pd3": {"Vzz_1e21_V_per_m2": -3.86, "asymmetry": 0.1, "isotope": "105Pd", "quadrupole_coupling_size_MHz": 61.6, "highest_NQR_line_MHz": 18.5}}}, "ground_state": {"method": "r²SCAN", "program": "our DFT code", "energy_above_hull_meV_per_atom": 2, "magnetic_order": "none"}, "notes_on_the_results": {"notes": ["In 10²¹ V/m², Vzz comes out as −0.22 (asymmetry 0.93) at Pd2. That isn't given as a value, since it changes much with the k-points.", "At Ir, a coarser mesh of k-points changes the gradient by 21%.", "By Löwdin's projections in our DFT code, Ir's d orbitals hold 8.69 electrons, and dxy + dx²−y² − (dxz + dyz)/2 − dz² is −0.02, with z along the axis of Vzz. These counts move charge from anions to cations, so they compare only between sites with like neighbours, and to about 0.03 electron. A positive imbalance makes Vzz more positive, but uneven p orbitals, which aren't counted, often outweigh it.", "The gradient at Pd1 and Pd3 is what is left of large parts that cancel. In our repeats of gradients over 0.3 × 10²¹ V/m² that passed our other checks, our DFT code's and VASP's sizes differed by over a quarter at 3 of 36 sites of Pd.", "The gradient at Ir is less sure than the known error says.", "At Mg1, Mg2, Pd1 and Pd3, a coarser mesh of k-points may change the gradient by up to a quarter, or by 0.04 × 10²¹ V/m² where it is small.", "Where the asymmetry is near 1, Vzz's sign and axis say little."]}, "run_times": {"this_property": ["Our DFT code, r²SCAN single point with electric field gradients (12 atoms, 1,050 k-points): 2.4 min on 4 vCPUs (Intel Xeon).", "Our DFT code, r²SCAN single point with electric field gradients on a coarser k-mesh as a check (12 atoms, 480 k-points): 26 s on 4 vCPUs (Intel Xeon).", "Our DFT code, r²SCAN single point (12 atoms, 480 k-points): 53 s on 4 vCPUs (AMD EPYC).", "Together these used 15 vCPU-minutes."]}}